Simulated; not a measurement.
{"step": "CHNH* → CH* + NH*", "face": "IrAl(110)", "about": "Part of a network of reactions for the thermal atomic layer deposition of IrAl on itself. The slab was cut from the crystal at rev-vdW-DF2's lattice (a = 3.006 Å), and is 6.5 Å thick, with its lowest 50% of atoms held and Al and Ir outermost. In rev-vdW-DF2 it had the lowest surface energy, by only 1 to 3%, of 8 endings of 5 low-index faces that aren't polar, each in its smallest cell, at chemical potentials midway between those of the film's equilibria with its two neighbouring solids. In rev-vdW-DF2's tests of this slab with Cl, CO and an adatom, a finer k-mesh than the energies' moved an energy of adsorption by up to 0.04 eV (2.2%), a wider cell (where the site was the same) by 0.02 eV (1.0%), and more held layers by 0.08 eV (4.1%), where the percentages are of those energies' mean size.", "method": "Plane-wave PAW DFT in our DFT code. rev-vdW-DF2 made the structures and vibrations, from starts that learned potentials proposed, and r²SCAN+rVV10, optB88-vdW and RPBE are single points on those structures. optB88-vdW is close kin to rev-vdW-DF2, so their agreement shows little, and RPBE has no dispersion, so it binds large fragments too weakly. A star marks what is adsorbed. Each fragment is alone in its cell on a clean face, where a film that grows is crowded and rough. Energies are electronic, with no zero-point energy unless they say so. The slab is Al32Ir32, with its lowest 32 atoms held, in a cell of 1.02 nm² by 22.5 Å, with a dipole correction. Its k-mesh is 2×2 shifted for structures and 3×3 for energies, which are extrapolated from a Gaussian smearing of 0.2 eV. Each energy had a search for lower electronic states. rev-vdW-DF2's also tested for a magnet, and the other methods have spin only where it found one. Wavenumbers are with the slab held still, so by the reduced mass the stretch of a bond to one of its atoms is too low, by up to about half where that atom is much the lighter. Reactants and products are each at their lowest found, and apart, from runs that aren't among those timed here. Atoms count as bonded within 1.22 times the sum of their covalent radii plus 0.1 Å, and hollows of different stacking aren't told apart.", "search": "The learned potential PET-MAD began 18 scans and 40 guesses with the bonds half made, and refined the lowest, which it also tried at 24 other places. Another learned potential climbed from 32 copies of the lowest tops. DFT tried 3 of the lowest paths, and a lower one may exist. Moves between sites and conformers are taken to be faster than the step. One calculator jumped between all these structures, which is the likely cause of any warning on its trajectory's energy.", "known_errors": ["Against 15 barriers of small molecules on Ru, Rh, Ir and NiAl, derived from measurements (three are those of functionals that match molecular beams, one of them RPBE), the mean absolute error was 0.41 eV (46% of the mean size) in rev-vdW-DF2, 0.50 (55%) in r²SCAN+rVV10, 0.35 (39%) in optB88-vdW and 0.16 (18%) in RPBE. On average rev-vdW-DF2 put the 7 from the gas 0.56 eV (77%) too low, the 5 splittings on the surface 0.29 eV (31%) too low and the 3 recombinations 0.28 eV (22%) too high. In rev-vdW-DF2, 29 differences between them of over 0.2 eV (0.87 on average) were 58% off, and 86% had the right sign. So rev-vdW-DF2 missed our pass mark (0.2 eV and 25%, with differences under 50% off and 85% right in sign). RPBE met it. Trends between faces are barely tested. No measured case had a halogen, a precursor or a large ligand, or was on Mo or a silicide.", "A random 162 steps were searched again on PET-MAD alone, about three times as hard and from another seed. In rev-vdW-DF2 its top was over 0.1 eV lower (about 14% of a typical barrier) in 24, and that much higher in 11. Only 10 of the lower ones were converged saddles that lead to the products, and those were at most 0.5 eV lower.", "As a test of the program alone, VASP made r²SCAN+rVV10 single points on the same structures for 1099 steps of smaller fragments without spin. Its barriers differed from our DFT code's by a mean 0.004 eV (0.6% of their mean size), and by at most 0.03."], "outcome": "The top is a saddle that was converged on DFT's forces, with a negative curvature along its mode. DFT relaxations from its two sides gave the structures before and after it. Those could stop at 0.05 eV/Å, so either may be a shelf and no true minimum.", "top_above_the_reactants_eV": {"rev-vdW-DF2": 1.29, "r²SCAN+rVV10": 1.36, "optB88-vdW": 1.28, "RPBE": 1.34, "range": "0.08 eV, 6% of their mean size (0.08 eV without RPBE)"}, "reaction_energy_eV": {"rev-vdW-DF2": 0.29, "r²SCAN+rVV10": 0.26, "optB88-vdW": 0.24, "RPBE": 0.31, "range": "0.07 eV, 25% of their mean size (0.05 eV without RPBE)", "signs": "agree"}, "rates": {"about": "By transition-state theory, at kT/h over the highest in free energy of the top and the two sides, with no tunnelling, diffusion or count of equivalent paths. Where two fragments meet, a constant is per site, and is to be multiplied by both coverages. The adsorbate's atoms vibrate harmonically on a rigid slab, with imaginary modes and those under 50 cm⁻¹ raised to that, which understates the entropy of what is loosely bound.", "°C": [200, 300, 400], "forward": {"rev-vdW-DF2_zero_point_change_to_the_top_eV": -0.09, "rev-vdW-DF2_prefactor_over_the_top_at_300_°C_per_s": "7.9e+12", "log10_rate_constant_per_s": {"rev-vdW-DF2": [0.1, 2.3, 4.0], "r²SCAN+rVV10": [-0.7, 1.7, 3.4], "optB88-vdW": [0.2, 2.4, 4.0], "RPBE": [-0.5, 1.9, 3.6], "range": [0.9, 0.7, 0.6], "range_without_RPBE": [0.9, 0.7, 0.6]}}, "backward": {"rev-vdW-DF2_zero_point_change_to_the_top_eV": 0.0, "rev-vdW-DF2_prefactor_over_the_top_at_300_°C_per_s": "2.9e+12", "log10_rate_constant_per_s": {"rev-vdW-DF2": [1.7, 3.6, 4.9], "r²SCAN+rVV10": [0.7, 2.7, 4.2], "optB88-vdW": [1.4, 3.3, 4.7], "RPBE": [1.4, 3.4, 4.7], "range": [1.0, 0.9, 0.7], "range_without_RPBE": [1.0, 0.9, 0.7]}}}, "in_rev-vdW-DF2": {"apart": {"CHNH*": "C to 2 Ir; N to 1 Al and 1 Ir", "CH*": "C to 2 Ir", "NH*": "N to 2 Al and 1 Ir"}, "along_the_path": {"before": {"eV_against_the_top_on_the_structures_mesh": -1.31, "parting_C1–N3_Å": 1.38, "bonded": "C to 2 Ir; N to 1 Al and 1 Ir"}, "top": {"eV_against_the_top_on_the_structures_mesh": 0.0, "parting_C1–N3_Å": 1.92, "bonded": "C to 2 Ir; N to 2 Al and 1 Ir"}, "after": {"eV_against_the_top_on_the_structures_mesh": -0.87, "parting_C1–N3_Å": 2.94, "bonded": "C to 1 Al and 2 Ir; N to 2 Al and 1 Ir"}}, "at_the_top": {"bonds_to_the_slab_Å": {"C1–Ir(s)": [1.96, 2.04], "N3–Al(s)": [1.92, 2.15], "N3–Ir(s)": [2.17]}, "own_bonds_Å": {"C1–H2": 1.1, "N3–H4": 1.03}, "bader_charge_e": -1.29, "bader_charges_e": {"C1": -0.33, "H2": 0.09, "N3": -1.43, "H4": 0.38}, "work_function_eV": {"clean": 5.22, "with_it": 4.58}, "d_band_centre_of_the_bonded_atoms_when_clean_eV": -1.69, "largest_move_of_a_slab_atom_Å": 0.26, "wavenumbers_cm-1": "516i 205 387 441 474 611 752 805 877 978 3026 3381", "structure_Å": "C1 0.00 0.00 1.25; H2 0.13 -0.15 2.32; N3 -1.91 -0.22 1.20; H4 -2.07 -0.46 2.18; Ir(s) -0.63 -1.38 -0.12; Ir(s) 0.86 1.08 -0.14; Al(s) -1.84 1.32 0.05; Al(s) -3.38 -1.22 -0.01"}}, "run_times": ["a search for a fragment's poses with the learned potential PET-MAD (68 atoms): 111 s on 16 vCPUs (Intel Xeon).", "a search for a step's saddles with the learned potential PET-MAD (68 atoms): 416 s on 16 vCPUs (Intel Xeon).", "rev-vdW-DF2 search for a saddle and its ends in our DFT code, with the learned potential PET-MAD choosing the steps, 2 runs (68 atoms): 282 to 680 s each on 16 vCPUs (AMD EPYC, Intel Xeon).", "rev-vdW-DF2 relaxation of a slab in our DFT code (64 atoms): 18 s on 16 vCPUs (AMD EPYC).", "rev-vdW-DF2 single point on a slab in our DFT code, with a search for lower electronic states, 3 runs (64 to 68 atoms): 18 to 173 s each on 16 vCPUs (AMD EPYC).", "r²SCAN+rVV10 single point on a slab in our DFT code, with a search for lower electronic states, 2 runs (64 to 68 atoms): 67 to 120 s each on 16 vCPUs (AMD EPYC).", "optB88-vdW single point on a slab in our DFT code, with a search for lower electronic states, 2 runs (64 to 68 atoms): 24 to 30 s each on 16 vCPUs (AMD EPYC).", "RPBE single point on a slab in our DFT code, with a search for lower electronic states, 2 runs (64 to 68 atoms): 18 to 59 s each on 16 vCPUs (AMD EPYC, Intel Xeon).", "searches for saddles and their ends with a learned potential, and not DFT (68 atoms): 16 s on one shared H100.", "rev-vdW-DF2 force constants of an adsorbate by finite differences in our DFT code (68 atoms): 767 s on 16 vCPUs (Intel Xeon)."]}